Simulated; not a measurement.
{"formula": "Pt2AuIn2", "space_group": "P4/mbm", "property": "orbital make-up of the electronic states", "method": {"name": "r²SCAN, with Löwdin's projections of the states", "program": "our DFT code", "known_error": "In our tests on 61 crystals, our DFT code and VASP agreed within 0.05 eV on a centre and 1 point on a share nine times in ten, but another choice of orbitals often changes a share by 10 to 60% of itself, and typically moves a centre by 0.1 eV, or by 0.3 for an early metal's d and 0.7 for a metal's p."}, "notes": ["Our DFT code projects the states on free atoms' orbitals, made orthogonal by Löwdin's method, and our own script averages over energy, so counts and shares are approximate.", "A shell's centre is the mean energy of the middle 80% of its filled states, over all its element's atoms, and its marks are the means around their 10% and 90% points. Its count includes its share of the bonds, so a formally empty shell has one too.", "Energies are from the Fermi level, and states are counted down to −12 eV, or −17 for In 5s and In 5p. A shell may have gaps between its marks, so its centre is a mean and needn't be a level. Weight in a distant band can pull a mark far out, and the centre too.", "Densities of states are of both spins, and are converged to about 5%, except beside narrow peaks and in dips. Those at the Fermi level are averaged over about 0.1 eV, so beside a steep edge they take in its tail.", "The rest of the states lies in shells that aren't named, such as most elements' outer s, or in no orbital, as between the atoms. Most metals' empty p shells aren't projected on, so their neighbours' counts and shares take in part of that weight.", "These states are calculated without spin–orbit coupling, which would split Au 5d, In 5p and Pt 5d."], "structure": {"cell": {"a": 7.34, "c": 3.444}, "sites": [["Pt", "4g", 0.1404, 0.6404, 0], ["Au", "2a", 0, 0, 0], ["In", "4h", 0.34, 0.84, 0.5]], "relaxed_in": "r²SCAN", "starting_structure": "a calculated one from the Alexandria database"}, "values": {"filled_shells": {"Pt 5d": {"electrons_per_atom": 9.1, "centre_eV": -3.27, "lower_mark_eV": -5.3, "upper_mark_eV": -1.6}, "Au 5d": {"electrons_per_atom": 9.7, "centre_eV": -4.03, "lower_mark_eV": -5.4, "upper_mark_eV": -2.3}, "In 5s": {"electrons_per_atom": 1.1, "centre_eV": -6.36, "lower_mark_eV": -9.0, "upper_mark_eV": -1.9}, "In 5p": {"electrons_per_atom": 2.1, "centre_eV": -4.01, "lower_mark_eV": -7.7, "upper_mark_eV": -0.6}}, "states_at_the_fermi_level_per_eV_per_atom": 0.33, "mean_states_per_eV_per_atom_in_ranges_from_the_fermi_level": {"−1.5 to 0 eV": 0.43, "−0.3 to 0 eV": 0.4, "0 to 0.3 eV": 0.29, "0 to 1.5 eV": 0.23}, "shares_at_the_fermi_level_percent": {"In 5p": 43, "Pt 5d": 28, "In 5s": 9, "Au 5d": 5, "the rest": 15}, "states_at_the_fermi_level_per_eV_per_atom_of_its_element": {"Pt 5d": 0.23, "Au 5d": 0.086, "In 5s": 0.072, "In 5p": 0.35}}, "ground_state": {"method": "r²SCAN", "program": "our DFT code", "energy_above_hull_meV_per_atom": 69, "magnetic_order": "none"}, "notes_on_the_results": {"notes": ["Within 1.5 eV of the Fermi level the density of states, per eV and atom and averaged over about 0.1 eV, is highest (0.54) at −1.45 eV. Within 1.5 eV of the Fermi level it is lowest (0.20) at +0.80 eV."]}, "run_times": {"this_property": ["Our DFT code, r²SCAN single point with density of states (10 atoms, 250 k-points, 1,539-point k-mesh for the density of states): 18 s on 16 vCPUs (AMD EPYC)."]}}